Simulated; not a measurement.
{"formula": "RbHg2UCl6", "space_group": "P-3m1", "property": "refractive index and optical absorption", "method": {"name": "r²SCAN+rVV10 by independent particles, moved to HSE06's gap, without excitons, local fields, phonons or spin–orbit coupling", "program": "dft", "known_error": "We have no test on magnets, and in our tests on 54 other crystals with direct gaps over 1.2 eV, it missed the refractive index measured below the gap by 3% on average."}, "notes": ["Spin–orbit coupling, which is left out, splits a partly filled f shell, and may change the gap and this spectrum markedly.", "The onsets share the error of HSE06's gap. We have no test on such magnets, and in our tests on four magnetic dioxides of actinides HSE06 missed the measured gap by 0.3 eV on average.", "The remaining notes are on the crystal's structure and ground state.", "A partly filled 5f shell has several states in r²SCAN, and a calculation can end in one that is up to 0.1 eV per atom above the lowest, with another gap and another ranking of the magnetic orders. In our tests against measurement, r²SCAN bound uranium's fluorides and chlorides too strongly, by 0.06 to 0.24 eV per atom, and most at its highest valences.", "The ground state's moments on uranium are the spins alone, without the orbital moments that spin–orbit coupling brings. The real moments on uranium, and their order, may be quite different, or they may vanish.", "r²SCAN puts the filled 5f levels of uranium too high and the empty ones too low, so the real gap may be much wider than r²SCAN's, as it was by 1.5 to 2 eV in our tests of three dioxides.", "With spin–orbit coupling a gap in r²SCAN+rVV10 is usually too narrow, so it needn't be nearer the real one than the gap without.", "r²SCAN+rVV10 can choose the wrong magnetic order, or give one to a crystal that really has none."], "caution": "Some of these results are doubtful; see the notes after them.", "values": {"refractive_index_at_long_wavelengths": 1.9, "electronic_permittivity": 3.6, "refractive_index_at_589_nm": 2.0, "refractive_index_at_589_nm_by_polarisation": {"across c": 1.99, "along c": 2.01}, "birefringence_at_long_wavelengths": 0.012, "birefringence_at_589_nm": 0.019, "abbe_number": null, "onset_of_direct_absorption_at_1_per_μm_eV": 2.61, "onset_above_band_gap_eV": 0.21, "onset_of_direct_absorption_at_10_per_μm_eV": 3.73, "direct_absorption_at_589_nm_per_μm": 0, "efficiency_of_an_ideal_solar_cell_0.5_μm_thick_by_direct_absorption_percent": 9.5}, "structure": {"cell": {"a": 6.963, "c": 8.207}, "sites": [["Rb", "1a", 0, 0, 0], ["Hg", "2d", "1/3", "2/3", 0.0934], ["U", "1b", 0, 0, 0.5], ["Cl", "6i", 0.1681, 0.8319, 0.6838]], "relaxed_in": "r²SCAN+rVV10", "starting_structure": "a calculated one from the Alexandria database"}, "ground_state": {"method": "r²SCAN+rVV10", "program": "dft", "energy_above_hull_meV_per_atom": 144, "magnetic_order": "antiferromagnetic", "kind_of_order_is_decided_in_this_method": false}, "notes_on_the_results": {"notes": ["Every transition is moved up by 0.72 eV, which makes the least direct gap 2.41 eV, as in HSE06. That is also its band gap, to within 0.02 eV.", "The transition across r²SCAN+rVV10's least direct gap is forbidden or nearly so: its Kane energy 2|p|²/m is under 0.01 eV. The first transition at that point whose mean Kane energy is 1 eV or more lies 2.98 eV higher.", "The polarisations' onsets lie close together: their spread, from where one reaches 1 per μm to where all do, is 0.06 eV.", "Up to 9 eV, the mean ε₂, smoothed by 0.1 eV, has 5 peaks, of which the lowest in energy and the most prominent are 2.6 at 3.9 eV, 5.2 at 5.5 eV, 4.1 at 6.6 eV and 3.6 at 7.6 eV.", "The mean index rises by 0.1341 from 656 to 486 nm, for an Abbe number of 7.4, which doesn't count, since the crystal absorbs at or near those wavelengths.", "Sunlight (AM1.5G) offers 7.6 mA/cm² above the band gap of 2.39 eV, of which a film 500 nm thick on a mirror, with no reflection at its front, absorbs 5.0. With only the radiative loss of a perfect absorber with that gap, a film's efficiency would be 9.5%.", "In a magnet one shift for all transitions is crude, and those within an ion's own shell, which colour many such crystals, are missing. With uranium, spin–orbit coupling could lower the edge by anything from almost nothing to about 1.2 eV, and no value from this spectrum is corrected for that. If p, d or f levels of Hg and uranium form a band edge, spin–orbit coupling mixes them, which can brighten a weak or forbidden transition, though not one that parity forbids. r²SCAN+rVV10 misplaces the f levels of uranium, so the transitions from or to them are unreliable.", "The order of its spins splits polarisations that the given structure makes alike, so the spread of the onsets is unsure, and the birefringence may owe something to that order.", "The remaining notes are on the crystal's structure and ground state.", "The crystal's strongest bonds, judged by their lengths, formed chains before its relaxation, and now form a three-dimensional network.", "The magnetic order is undecided, since the lowest states are too close to rank with confidence.", "The gap depends on the order: in r²SCAN+rVV10 and on the same k-points, another state, with a net moment of 1.0 μB per formula unit, has a gap that is 0.06 eV narrower."]}, "run_times": {"this_property": ["HSE06 single point with band energies, 2 runs (20 atoms, 12 k-points, bands at 6 k-points, spin-polarised): 6.4 to 9.4 min each on 32 vCPUs (Intel Xeon).", "PBEsol+U single point, 2 runs (20 atoms, 4 k-points, spin-polarised): 18 to 20 s each on 4 vCPUs (Intel Xeon).", "PBEsol+U search for the lowest filling of the orbitals (20 atoms, 4 k-points, spin-polarised, light settings): 88 s on 4 vCPUs (Intel Xeon).", "r²SCAN+rVV10 single point with independent-particle optics, 2 runs (20 atoms, 72 k-points, spin-polarised): 69 s (1 k-point for the optics, 64 empty bands) and 37 min (142 empty bands, k·p interpolation between the k-points) on 16 vCPUs (Intel Xeon).", "Together these used 19 vCPU-hours."]}}